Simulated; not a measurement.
{"formula": "TbCd3", "space_group": "P6_3/mmc", "property": "orbital make-up of the electronic states", "method": {"name": "r²SCAN, with Löwdin's projections of the states", "program": "our DFT code", "known_error": "In our tests on 61 crystals, our DFT code and VASP agreed within 0.05 eV on a centre and 1 point on a share nine times in ten, but another choice of orbitals often changes a share by 10 to 60% of itself, and typically moves a centre by 0.1 eV, or by 0.3 for an early metal's d and 0.7 for a metal's p."}, "notes": ["Our DFT code projects the states on free atoms' orbitals, made orthogonal by Löwdin's method, and our own script averages over energy, so counts and shares are approximate.", "A shell's centre is the mean energy of the middle 80% of its filled states, over all its element's atoms, and its marks are the means around their 10% and 90% points. Its count includes its share of the bonds, so a formally empty shell has one too.", "In our tests against measurement (in arXiv:1505.05245 and arXiv:2007.11150), r²SCAN put the d states of Zn and Cd 1.6 to 3.2 eV too high.", "Energies are from the Fermi level, and states are counted down to −17 eV. A shell may have gaps between its marks, so its centre is a mean and needn't be a level. Weight in a distant band can pull a mark far out, and the centre too.", "Densities of states are of both spins, and are converged to about 5%, except beside narrow peaks and in dips. Those at the Fermi level are averaged over about 0.1 eV, so beside a steep edge they take in its tail.", "The rest of the states lies in shells that aren't named, such as most elements' outer s, or in no orbital, as between the atoms. Most metals' empty p shells aren't projected on, so their neighbours' counts and shares take in part of that weight.", "The d shell of Tb is wide enough to take in part of the neighbours' states, so its weight in the filled states and at the Fermi level can be too high.", "The remaining notes are on the crystal's structure and ground state.", "Tb is calculated as trivalent, with its 4f electrons held in the core, so their moment and levels are left out. Its PAW file is pslibrary's, regenerated with an added f projector that was set by agreement with VASP."], "structure": {"cell": {"a": 6.595, "c": 4.922}, "sites": [["Tb", "2c", "1/3", "2/3", 0.25], ["Cd", "6h", 0.8388, 0.6776, 0.25]], "relaxed_in": "r²SCAN", "starting_structure": "a measured one from the Crystallography Open Database"}, "values": {"filled_shells": {"Tb 5d": {"electrons_per_atom": 3.0, "centre_eV": -1.64, "lower_mark_eV": -5.3, "upper_mark_eV": -0.2}, "Cd 4d": {"electrons_per_atom": 9.9, "centre_eV": -9.08, "lower_mark_eV": -9.5, "upper_mark_eV": -8.6}}, "states_at_the_fermi_level_per_eV_per_atom": 0.46, "mean_states_per_eV_per_atom_in_ranges_from_the_fermi_level": {"−1.5 to 0 eV": 0.5, "−0.3 to 0 eV": 0.53, "0 to 0.3 eV": 0.45, "0 to 1.5 eV": 0.42}, "shares_at_the_fermi_level_percent": {"Tb 5d": 64, "Cd 4d": 2, "the rest": 35}, "states_at_the_fermi_level_per_eV_per_atom_of_its_element": {"Tb 5d": 1.17, "Cd 4d": 0.011}}, "ground_state": {"method": "r²SCAN", "program": "our DFT code", "energy_above_hull_meV_per_atom": 0, "magnetic_order_without_4f_moments": "none"}, "notes_on_the_results": {"notes": ["Within 1.5 eV of the Fermi level the density of states, per eV and atom and averaged over about 0.1 eV, is highest (0.64) at −0.35 eV. Within 1.5 eV of the Fermi level it is lowest (0.33) at +0.75 eV."]}, "run_times": {"this_property": ["Our DFT code, r²SCAN single point with density of states (8 atoms, 252 k-points, 2,016-point k-mesh for the density of states): 42 s on 4 vCPUs (AMD EPYC)."]}}